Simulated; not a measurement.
{"formula": "C13H15NO4Zn", "space_group": "P-1", "property": "Bader charges", "method": {"name": "r²SCAN+rVV10, with Bader's analysis of the density", "program": "our DFT code", "known_error": "In our tests on over 100 crystals, our DFT code's and VASP's mean charges of an element differed by 0.01 e in the median, and by about 0.3 e at most, in perchlorates, where our DFT code's match a calculation with all the electrons."}, "notes": ["Sites are numbered by element in the order of the structure's list, and are given only where an element's atoms differ by 0.05 e or more.", "A Bader charge is not an oxidation state: in a salt it's usually smaller, and in an alloy it also counts how the atoms share the space.", "Our own script averages the atoms' charges, and gives any maximum of the density on a bond between two like atoms of a non-metal or metalloid to those atoms.", "The remaining notes are on the crystal's structure and ground state.", "In a crystal of molecules, the gap in r²SCAN+rVV10 was typically 35 to 45% narrower than by G₀W₀ in our tests."], "structure": {"cell": {"a": 6.985, "b": 9.431, "c": 9.577, "alpha": 72.69, "beta": 94.6, "gamma": 87.56}, "sites": [["N", "2i", 0.159, 0.0947, 0.1822], ["H", "2i", 0.0338, 0.6313, 0.4443], ["H", "2i", 0.1436, 0.5235, 0.2573], ["H", "2i", 0.1813, 0.418, 0.9379], ["H", "2i", 0.2569, 0.6848, 0.0257], ["H", "2i", 0.1227, 0.3783, 0.1216], ["H", "2i", 0.2777, 0.4567, 0.6586], ["H", "2i", 0.3194, 0.9446, 0.872], ["H", "2i", 0.3213, 0.2146, 0.8514], ["H", "2i", 0.288, 0.1431, 0.6514], ["H", "2i", 0.497, 0.2421, 0.6021], ["H", "2i", 0.3671, 0.3723, 0.0847], ["H", "2i", 0.4312, 0.2121, 0.3688], ["H", "2i", 0.4851, 0.5576, 0.6069], ["H", "2i", 0.5093, 0.948, 0.3936], ["H", "2i", 0.4585, 0.4739, 0.7925], ["Zn", "2i", 0.0618, 0.1389, 0.3675], ["C", "2i", 0.0862, 0.7024, 0.3455], ["C", "2i", 0.0886, 0.8539, 0.3275], ["C", "2i", 0.1495, 0.6423, 0.2381], ["C", "2i", 0.1582, 0.9467, 0.1967], ["C", "2i", 0.2135, 0.7307, 0.1106], ["C", "2i", 0.2181, 0.8855, 0.0877], ["C", "2i", 0.2171, 0.1875, 0.0621], ["C", "2i", 0.2749, 0.672, 0.6944], ["C", "2i", 0.2213, 0.3486, 0.0508], ["C", "2i", 0.276, 0.9866, 0.9597], ["C", "2i", 0.2763, 0.135, 0.948], ["C", "2i", 0.3786, 0.5313, 0.6864], ["C", "2i", 0.4053, 0.1578, 0.5816], ["O", "2i", 0.0281, 0.9187, 0.4213], ["O", "2i", 0.0932, 0.6702, 0.6999], ["O", "2i", 0.3213, 0.2046, 0.4323], ["O", "2i", 0.3677, 0.7821, 0.697]], "relaxed_in": "r²SCAN+rVV10", "starting_structure": "a measured one from the Crystallography Open Database"}, "values": {"mean_charges_e": {"N": -1.36, "H": 0.09, "Zn": 1.38, "C": 0.28, "O": -1.25}, "charges_of_unlike_sites_e": {"H1": 0.06, "H2": 0.07, "H3": 0.05, "H4": 0.04, "H5": 0.06, "H6": 0.04, "H7": 0.1, "H8": 0.06, "H9": 0.05, "H10": 0.02, "H11": 0.04, "H12": 0.65, "H13": 0.05, "H14": 0.04, "H15": 0.04, "C1": -0.05, "C2": 0.68, "C3": -0.04, "C4": 0.47, "C5": -0.04, "C6": 0.0, "C7": 0.6, "C8": 1.7, "C9": -0.03, "C10": -0.04, "C11": -0.01, "C12": -0.05, "C13": 0.46, "O1": -1.26, "O2": -1.27, "O3": -1.21, "O4": -1.28}, "mean_basin_volumes_Å3": {"N": 13.3, "H": 6.1, "Zn": 10.3, "C": 9.3, "O": 15.3}}, "ground_state": {"method": "r²SCAN+rVV10", "program": "our DFT code", "energy_above_hull_meV_per_atom": 136, "magnetic_order": "none"}, "notes_on_the_results": {"notes": ["The remaining notes are on the crystal's structure and ground state.", "Its volume ends 6% smaller than in the measured structure from which it began. The calculation leaves out thermal and zero-point expansion."]}, "run_times": {"this_property": ["Our DFT code, r²SCAN+rVV10 single point with Bader charges (68 atoms, 72 k-points): 60 s on 16 vCPUs (Intel Xeon)."]}}